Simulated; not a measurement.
{"formula": "MoFe2Rh5", "space_group": "I4/mmm", "property": "plasma frequency and Fermi velocity", "method": {"name": "r²SCAN", "program": "The DFT code and BoltzTraP2 26.3.1", "known_error": "In our tests on 28 metals, its plasma frequencies missed the measured ones by 13% in the median and were mostly too high, most of all in the magnets Fe and FeSn, at 1.7 and 2.6 times the measured."}, "notes": ["BoltzTraP2 interpolated the bands from 525 irreducible k-points. The sums over the Fermi surface are at 300 K, without spin–orbit coupling. The plasma frequency is Drude's, unscreened. All electrons are taken to have one mean free path λ, which isn't calculated. Correlations that make electrons heavier are left out.", "These are the figures of the magnetic order that is given, and can change much with that order.", "The remaining notes are on the crystal's structure and ground state.", "r²SCAN puts the magnetic metals Cr, Fe and Co too low in energy beside many of their compounds, so one that has been made can seem unstable, most of all where that element is among its competing phases.", "r²SCAN can give a metal moments that are too large, or that the real one lacks, and can choose the wrong order."], "caution": "The crystal's structure or ground state is in some doubt; see the notes after the results.", "structure": {"cell": {"a": 3.87, "c": 14.517}, "sites": [["Mo", "2a", 0, 0, 0], ["Fe", "4e", 0, 0, 0.2523], ["Rh", "2b", 0, 0, 0.5], ["Rh", "8g", 0, 0.5, 0.129]], "relaxed_in": "r²SCAN", "starting_structure": "a calculated one from the Alexandria database"}, "values": {"plasma_frequency_eV": 3.48, "rms_fermi_velocity_1e5_m_per_s": 3.21, "resistivity_times_mean_free_path_1e-16_ohm_m2": 15.5, "lowest_plasma_frequency_eV": 2.05, "highest_plasma_frequency_eV": 4.01, "resistivity_times_mean_free_path_along_best_axis_1e-16_ohm_m2": 11.7, "resistivity_times_mean_free_path_along_worst_axis_1e-16_ohm_m2": 44.1}, "ground_state": {"method": "r²SCAN", "program": "dft", "energy_above_hull_meV_per_atom": 77, "magnetic_order": "antiferromagnetic"}, "notes_on_the_results": {"notes": ["The plasma frequency is 4.01 eV in the ab plane and 2.05 along c, with a root mean square of 3.48. On their own k-mesh, these sums have 0.61 states per eV and atom at the Fermi level.", "The resistivity times λ is 11.7 × 10⁻¹⁶ Ω m² in the ab plane and 44.1 along c, with a harmonic mean of 15.5.", "The remaining notes are on the crystal's structure and ground state.", "Against the structure on which the magnetic orders were first compared, the lowest one's relaxation strains the crystal by up to 1.2%."]}, "run_times": {"this_property": ["r²SCAN single point with band energies, 5 runs (8 atoms, 784 k-points, spin-polarised): from 14 s (bands at 87 k-points) to 43 s (bands at 525 k-points) on 16 vCPUs, summing to 2.6 min.", "BoltzTraP2, band interpolation and Boltzmann transport, 3 runs (8 atoms, 20 bands): from 8 s (87 irreducible k-points) to 13 s (525 irreducible k-points) on 4 vCPUs (AMD EPYC), summing to 30 s.", "Together these used 44 vCPU-minutes."]}}